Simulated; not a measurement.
{"formula": "Ti3Sn2O10", "space_group": "Cmm2", "property": "Bader charges", "method": {"name": "r²SCAN, with Bader's analysis of the density", "program": "our DFT code", "known_error": "In our tests on over 100 crystals, our DFT code's and VASP's mean charges of an element differed by 0.01 e in the median, and by about 0.3 e at most, in perchlorates, where our DFT code's match a calculation with all the electrons."}, "notes": ["Sites are numbered by element in the order of the structure's list, and are given only where an element's atoms differ by 0.05 e or more.", "A Bader charge is not an oxidation state: in a salt it's usually smaller, and in an alloy it also counts how the atoms share the space.", "Our own script averages the atoms' charges, and gives any maximum of the density on a bond between two like atoms of a non-metal or metalloid to those atoms.", "The values leave out spin–orbit coupling.", "The remaining notes are on the crystal's structure and ground state.", "The gap in r²SCAN is typically 20 to 30% too narrow, by our tests."], "values": {"mean_charges_e": {"Ti": 2.39, "Sn": 2.62, "O": -1.24}, "charges_of_unlike_sites_e": {"O1": -1.27, "O2": -1.24, "O3": -1.24, "O4": -1.23, "O5": -1.28, "O6": -1.24, "O7": -1.24, "O8": -1.28, "O9": -1.18, "O10": -1.23}, "mean_basin_volumes_Å3": {"Ti": 6.9, "Sn": 9.7, "O": 12.6}}, "structure": {"cell": {"a": 6.591, "b": 6.597, "c": 15.296}, "sites": [["Ti", "2a", 0, 0, 0], ["Ti", "2a", 0, 0, 0.192], ["Ti", "2a", 0, 0, 0.3916], ["Ti", "2a", 0, 0, 0.591], ["Ti", "2b", 0, 0.5, 0.0917], ["Ti", "2b", 0, 0.5, 0.6894], ["Sn", "2a", 0, 0, 0.791], ["Sn", "2b", 0, 0.5, 0.2893], ["Sn", "2b", 0, 0.5, 0.4926], ["Sn", "2b", 0, 0.5, 0.8946], ["O", "4d", 0.297, 0, 0.3909], ["O", "4d", 0.2999, 0, 0.1869], ["O", "4d", 0.2999, 0, 0.5951], ["O", "4d", 0.3011, 0, 0.9993], ["O", "4d", 0.3088, 0, 0.7879], ["O", "4e", 0, 0.1876, 0.2906], ["O", "4e", 0, 0.1877, 0.4907], ["O", "4e", 0, 0.1913, 0.8978], ["O", "4e", 0, 0.1941, 0.0935], ["O", "4e", 0, 0.1994, 0.6858]], "relaxed_in": "r²SCAN", "starting_structure": "a calculated one from the Materials Project"}, "ground_state": {"method": "r²SCAN", "program": "our DFT code", "energy_above_hull_meV_per_atom": 36, "magnetic_order": "none"}, "run_times": {"this_property": ["Our DFT code, r²SCAN single point with Bader charges (30 atoms, 120 k-points): 24 s on 16 vCPUs (AMD EPYC)."]}}